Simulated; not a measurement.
{"property": "binding of a point defect to a dislocation", "host": "C", "host_structure": "diamond-cubic", "dislocation": "Lomer edge dislocation", "burgers_vector": "1/2⟨110⟩, 2.52 Å long", "line": "⟨110⟩", "glide_plane": "{001}", "form": "5/7 ring (rings as seen along the line)", "defect": "B in place of C", "series": ["Substitutes for C, and its vacancy, at the Lomer edge dislocation in diamond, by defect", "B in place of C at the dislocations of diamond, by dislocation", "Substitutional B at the Lomer edge dislocation in diamond-cubic elements, by host"], "definition": "The defect's energy in the perfect crystal less that at its best place found at the core, each over the same cell without it, so that a positive value means attraction. The defect is defined by the atoms added and removed, and may take any shape. The main value has the Fermi level at the middle of each method's own gap, and on each side the charge that HSE06 makes stable there, among those found. The cores' own bands keep their filling.", "cell": "A periodic cell of 560 atoms, 10.1 Å long along the line, has two straight dislocations of opposite sign. Each lies 12 Å from the nearest other, and the cell was strained to cancel its mean stress, except along the line. One dislocation takes the defect.", "method": "Plane-wave PAW DFT in our DFT code, at 0 K, with no vibrations or spin–orbit coupling. Every run has a cutoff of 330 eV (the middle of its fade, and below the program's default for many elements) and Gaussian smearing of 0.01 eV. r²SCAN relaxed the structures, at its own lattice. The values in HSE06 and a dielectric-dependent r²SCAN hybrid (17.3% exact exchange, which is 1/ε∞ in r²SCAN) are single points on those. Each supercell's energy follows our DFT code's search for lower electronic states, magnetic ones included. The reference is a perfect supercell of 576 atoms with the same length along the line. Forces are under 0.02 eV/Å, at the k-point (¼, ¼, ¼). Charged cells have Kumagai and Oba's correction, with r²SCAN's static permittivity (a mean of 5.8), and the two cells are aligned by the potential at the atoms farthest from the cores. A charge counts only where our own test finds its carriers bound to the defect, and not spread through the cell or along a core. A carrier that only a hybrid's own relaxation would trap is missed.", "search": "At the core the learned potential PET-MAD made 57 relaxations, from unlike sites and from random leaps. At each charge of the main search another learned potential relaxed 36 starts. DFT relaxed 8 structures: the lowest of those and some sites picked for their strain or bonding, and at other charges its own lowest and some with a bond opened. The perfect crystal was searched likewise, with 3 in DFT.", "known_errors": "This kind of calculation missed its small check against measurements. In Si, r²SCAN binds neutral O 44% and neutral B 90% more strongly than measured, and neutral Au 53% more weakly, though measurements average over sites. A weaker check of sites, mostly against images of nitride alloys, passed with 9 of 10: in eight cases in GaN, AlN and diamond (four from one experiment) r²SCAN puts the solute on the observed side of the core, as its size alone would, and in GaN it picks the dislocation that gathers more Al, but not the one that gathers more Mg. Binding energies in other hosts, and the charge levels, are unchecked. In 15 repeats, a cell with 1.8 times the atoms changed r²SCAN's binding by 0.025 eV (3%) on average, and by up to 0.08 eV (20%) for a charged dopant in GaAs. In 5, a longer line changed it by 0.016 eV (1%) on average. In 29 random cases, two searches from different seeds, one twice as wide and neither with exchanges of atoms, gave main values within 0.05 eV in 25. For a vacancy and an interstitial in SiC they differed by 0.6 and 0.7 eV (19 and 66%). In 6 cases the energy at some charge differed by over 0.1 eV, so the other charges and the levels are less sure. On 67 bindings in 14 semiconductors, r²SCAN in VASP differed by 0.024 eV (2%) on average, and at most by 0.18 eV (43%), for Cu in InP. That leaves out five in which VASP ended in another spin state, and those in which it gave no value. In 58 tests of r²SCAN, PBEsol and RPBE on small cells, these settings gave forces within 0.5% of those at 600 eV with the default cores.", "doubts": ["Some of these results are doubtful; see the notes after them."], "charge": {"at_the_core": -1, "in_the_perfect_crystal": -1}, "binding_energy_eV": {"r²SCAN": 1.56, "HSE06": 1.63, "dielectric-dependent r²SCAN hybrid": 1.64}, "agreement": "All find attraction. They span 0.08 eV, or 5% of their mean size.", "by_charge": {"+1": {"r²SCAN at the core": "leaves holes in a band", "r²SCAN in the perfect crystal": "leaves holes in a band"}, "0": {"r²SCAN at the core": "leaves holes in a band", "r²SCAN in the perfect crystal": "leaves holes in a band"}, "−1": {"r²SCAN at the core": "4 C at 1.62–1.80 Å, 0.0 μB", "r²SCAN in the perfect crystal": "4 C at 1.58 Å, 0.0 μB", "binding_eV": {"r²SCAN": 1.56, "HSE06": 1.63}}}, "charge_levels": {"about": "Transitions between the charges that count, in eV above the perfect crystal's valence edge, so with no shallow, hydrogen-like ones. HSE06 has only the charges that r²SCAN makes stable in or near its gap, at the core or in the crystal. The core's are given only within the window in which the clean core stays neutral, as judged by the clean array's bands and by opening a bond to trap two carriers.", "r²SCAN": {"crystal's_gap": 4.38, "in_the_perfect_crystal": "none found", "window": [0.05, 3.5], "at_the_core": "none found", "binding_eV_with_the_Fermi_level_at_the_window's_ends": [1.56, 1.56]}, "HSE06": {"crystal's_gap": 5.29, "in_the_perfect_crystal": "none found", "window": [0.03, 4.49], "at_the_core": "none found", "binding_eV_with_the_Fermi_level_at_the_window's_ends": [1.63, 1.63]}}, "by_place": {"about": "r²SCAN's binding at each unlike place that it relaxed, with the charge −1 there and in the perfect crystal. ", "columns": ["x from the core's middle (Å)", "y", "the clean site's volume (% over the crystal's)", "nearest atoms", "binding (eV)"], "rows": [[0.0, -1.5, 29.4, "4 C at 1.62–1.80 Å", 1.56], [0.0, -2.5, 11.5, "4 C at 1.61–1.67 Å", 0.91], [-1.5, -0.7, 14.4, "4 C at 1.59–1.79 Å", 0.82], [6.4, -4.4, 0.6, "4 C at 1.56–1.60 Å", 0.06, "between the dislocations"], [0.0, 3.2, -14.0, "4 C at 1.49–1.53 Å", -1.35]]}, "structures_in_r²SCAN": {"about": "Of the main states. Atoms are given in Å from the guest, with z along the line, and at the core y normal to {001}. The crystal's nearest neighbours are 1.54 Å apart. A Löwdin charge depends on its basis, and suits only a comparison of the two places.", "clean_core": {"period_ang": 2.52, "in_5.03_ang_of_line": {"rings_of_3_4_5_or_7_atoms": {"5": 4, "7": 4}, "atoms_without_their_four_usual_neighbours": {}}, "shortest_and_longest_bonds_ang": {"C–C": [1.44, 1.79]}, "least_and_greatest_bond_angle_deg": [98, 129]}, "at_the_core": {"ang_from_the_core's_middle": 1.5, "side": "away from the extra half-plane (stretched)", "clean_site's_Voronoi_volume_percent_over_the_crystal's": 29.4, "clean_site's_neighbours": {"C": 4}, "electron's_potential_energy_at_the_clean_site_over_the_far_atoms'_eV": -0.71, "nearest_atoms": "4 C at 1.62–1.80 Å", "ang_off_its_site": 0.03, "host_atoms_that_moved_over_0.3_bonds": 0, "Lowdin_charge_e": 0.0, "moment_added_to_the_cell_muB": 0.0, "charge_correction_eV": 0.19, "atoms": ["B 0.00 0.00 0.00", "C 0.00 -0.98 -1.29", "C 0.00 -0.98 1.29", "C -1.57 0.87 0.00", "C 1.57 0.87 0.00", "C 0.00 -0.05 -2.52", "C 0.00 -0.05 2.52", "C -1.31 -1.93 -1.27", "C -1.31 -1.93 1.27", "C 1.31 -1.93 -1.27", "C 1.31 -1.93 1.27", "C -2.75 -0.13 0.00", "C 2.76 -0.13 0.00", "C -1.74 1.74 -1.25", "C -1.74 1.74 1.25", "C 1.74 1.74 -1.25", "C 1.74 1.74 1.25"]}, "in_the_perfect_crystal": {"nearest_atoms": "4 C at 1.58 Å", "ang_off_its_site": 0.0, "host_atoms_that_moved_over_0.3_bonds": 0, "Lowdin_charge_e": -0.03, "moment_added_to_the_cell_muB": 0.0, "charge_correction_eV": 0.2, "atoms": ["B 0.00 0.00 0.00", "C 0.74 -0.53 1.29", "C 0.74 -0.53 -1.29", "C 0.00 1.58 0.00", "C -1.49 -0.53 0.00", "C 0.01 -0.01 2.52", "C 0.01 -0.01 -2.52", "C 0.73 -2.06 1.27", "C 2.18 -0.01 1.27", "C 0.73 -2.06 -1.27", "C -1.47 -2.06 0.00", "C 2.18 -0.01 -1.27", "C 1.45 2.07 0.00", "C -0.72 2.07 1.25", "C -2.19 -0.01 1.25", "C -0.72 2.07 -1.26", "C -2.19 -0.01 -1.26"]}}, "notes_on_the_results": {"doubts": ["So whatever happens over about 5 Å from a core may owe more to the cell than to a lone dislocation."]}, "run_times": ["r²SCAN relaxation of the host alone in the dipole's cell, with a search for lower electronic states, in our DFT code (560 atoms): 339 s on 8 vCPUs (AMD EPYC).", "a search of a defect's sites and shapes, with the learned potential PET-MAD, 2 runs (560 to 576 atoms): 300 to 369 s each on 16 vCPUs (AMD EPYC).", "r²SCAN relaxation of the defect in the dipole's cell, with a search for lower electronic states, in our DFT code, 8 runs (560 atoms): 281 to 844 s each on 8 vCPUs (AMD EPYC).", "relaxations with a learned potential, and not DFT, 6 runs (560 to 576 atoms): 7 to 11 s each on one shared H100.", "HSE06 single point of the defect in the dipole's cell, with a search for lower electronic states, in our DFT code (560 atoms): 23 s on one H100.", "HSE06 single point of the host alone in the dipole's cell, with a search for lower electronic states, in our DFT code (560 atoms): 21 s on one H200.", "r²SCAN relaxation of carriers that the clean core traps, in the dipole's cell, with a search for lower electronic states, in our DFT code, 2 runs (560 atoms): 445 to 2,390 s each on 8 vCPUs (AMD EPYC).", "dielectric-dependent r²SCAN hybrid single point of the defect in the dipole's cell, with a search for lower electronic states, in our DFT code (560 atoms): 26 s on one H200.", "dielectric-dependent r²SCAN hybrid single point of the host alone in the dipole's cell, with a search for lower electronic states, in our DFT code (560 atoms): 33 s on one H200.", "r²SCAN relaxation of the host alone in the perfect supercell, with a search for lower electronic states, in our DFT code (576 atoms): 261 s on 8 vCPUs (AMD EPYC).", "r²SCAN relaxation of the defect in the perfect supercell, with a search for lower electronic states, in our DFT code, 3 runs (576 atoms): 270 to 514 s each on 8 vCPUs (AMD EPYC).", "HSE06 single point of the defect in the perfect supercell, with a search for lower electronic states, in our DFT code (576 atoms): 23 s on one H200.", "HSE06 single point of the host alone in the perfect supercell, with a search for lower electronic states, in our DFT code (576 atoms): 25 s on one H200.", "dielectric-dependent r²SCAN hybrid single point of the defect in the perfect supercell, with a search for lower electronic states, in our DFT code (576 atoms): 32 s on one H200.", "dielectric-dependent r²SCAN hybrid single point of the host alone in the perfect supercell, with a search for lower electronic states, in our DFT code (576 atoms): 42 s on one H200."]}